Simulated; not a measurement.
{"formula": "Gd2O2(SeO4)", "space_group": "I-42m", "property": "magnetic ordering temperature, exchange couplings and magnons", "method": {"name": "r²SCAN fit to collinear orders' energies, with a classical Monte Carlo", "program": "The DFT code and UppASD 6.0.2", "known_error": "Our tests had too few crystals with such spins to give its error."}, "notes": ["These values belong to the calculated collinear order, which may well not be the real one, and another order would have others.", "The couplings are from the energies of collinear orders, with the relaxed crystal held. 12 runs were made, in cells of up to 18 atoms. The k-meshes have 32 to 64 points.", "The model leaves out anisotropy, which can hold a collinear order against a small gain.", "The Curie–Weiss temperature is much rougher than an ordering temperature, and can have the wrong sign where couplings compete.", "A coupling's neighbours are the number of such pairs that an atom of its first site has, on average.", "With the same couplings, quantum spins S would have mean-field and Curie–Weiss temperatures (S + 1)/S times as large as these classical ones.", "The model leaves out the spins' dipolar energy, which matters where they order at a few kelvin.", "The remaining notes are on the crystal's structure and ground state.", "The gap in r²SCAN is typically 20 to 30% too narrow, by our tests.", "r²SCAN can choose the wrong magnetic order, or give one to a crystal that really has none."], "caution": "Some of these results are doubtful; see the notes after them.", "values": {"neel_temperature_K": 6.1, "mean_field_temperature_K": 14, "curie_weiss_temperature_K": -20, "model_keeps_the_order": false, "magnon_bandwidth_meV": null, "mean_spins_with_what_they_induce_μB": {"Gd": 7.0}, "chief_couplings": [{"pair": "Gd–Gd", "distance_Å": 3.6, "neighbours": 4, "spins": "opposed", "J_meV": -1.09}, {"pair": "Gd–Gd", "distance_Å": 4.08, "neighbours": 4, "spins": "parallel", "J_meV": -0.18}, {"pair": "Gd–Gd", "distance_Å": 5.78, "neighbours": 2, "spins": "parallel", "J_meV": -0.02}, {"pair": "Gd–Gd", "distance_Å": 6.79, "neighbours": 4, "spins": "opposed", "J_meV": 0.0}]}, "structure": {"cell": {"a": 4.084, "c": 15.123}, "sites": [["Gd", "4e", 0, 0, 0.3208], ["Se", "2a", 0, 0, 0], ["O", "4d", 0, 0.5, 0.25], ["O", "8i", 0.2242, 0.2242, 0.066]], "relaxed_in": "r²SCAN", "starting_structure": "a calculated one, made by putting other elements into a structure from the Materials Project or the Crystallography Open Database and relaxing it with the learned potential PET-OMat"}, "ground_state": {"method": "r²SCAN", "program": "dft", "energy_above_hull_meV_per_atom": 71, "magnetic_order": "antiferromagnetic"}, "notes_on_the_results": {"notes": ["They are fitted to E = −Σ J e·e over pairs of unit vectors, so a positive J favours parallel spins. There are 5 couplings, out to 6.8 Å, which take in those of longer bonds. Of the couplings, 1 is too small to tell from none, and taken as none. The fit has no separate term for one bond within that reach, at 5.78 Å, so its coupling is either missing or taken in by others. The fit misses the energies by 0.00 meV per spin, where those energies span 4.4 meV per spin.", "All of one atom's couplings add up to: Gd +3.60 meV. In such a sum each counts as positive where it favours this order. In the model, parallel spins lie 4.4 meV per spin above this order, with the structure held.", "Cooled in UppASD, the model ends in another collinear order, 0.02 meV per spin below this order. That gain is 0.9% of the cooled state's energy. In that state the Gd–Gd pairs at 6.79 Å that are opposed in this order have a mean cosine of +1.00.", "In a classical Monte Carlo (UppASD) the cooled state orders at 6.1 K, against 14 K in mean field. That state isn't the collinear order that was calculated, but is nearly level with it and has no net moment either, so its temperatures are taken for the crystal's.", "The remaining notes are on the crystal's structure and ground state.", "The crystal lies 71 meV per atom above another structure of this formula, one built by analogy with a form of La₂SO₆, in space group C2/c."]}, "run_times": {"this_property": ["r²SCAN single point, 11 runs (spin-polarised): from 20 s (9 atoms, 64 k-points) to 42 s (18 atoms, 36 k-points) on 4 vCPUs (Intel Xeon), summing to 5.6 min.", "r²SCAN single point (18 atoms, 36 k-points, spin-polarised): 25 s on 16 vCPUs (Intel Xeon).", "UppASD, classical Heisenberg Monte Carlo temperature scan with the model's ground state (2 spins and 14 couplings per cell, supercells of some thousands of spins): 47 s on 16 vCPUs (Intel Xeon).", "Together these used 42 vCPU-minutes."]}}